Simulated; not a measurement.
{"formula": "Cd2Si2As3P", "space_group": "C2", "property": "band gap", "method": {"name": "HSE06, without phonons or spin–orbit coupling, but for the values that name the coupling", "program": "dft", "known_error": "In our tests on 150 semiconductors to which it gave 1 to 4 eV, HSE06 missed the measured gap by 0.3 eV on average, and was up to about 1 eV too narrow in ionic ones."}, "values": {"band_gap_eV": 1.73, "gap_type": "direct", "valence_top_at": "Γ", "conduction_bottom_at": "Γ", "least_direct_gap_eV": 1.73, "band_gap_with_spin_orbit_eV": 1.7}, "structure": {"cell": {"a": 12.241, "b": 5.881, "c": 5.842, "beta": 117.92}, "sites": [["Cd", "4c", 0.1211, 0, 0.8629], ["Si", "4c", 0.123, 0.5133, 0.3782], ["As", "2a", 0, 0.3008, 0], ["As", "4c", 0.2497, 0.7608, 0.2889], ["P", "2b", 0, 0.7117, 0.5]], "relaxed_in": "r²SCAN", "starting_structure": "a calculated one from the Open Quantum Materials Database"}, "ground_state": {"method": "r²SCAN", "program": "dft", "energy_above_hull_meV_per_atom": 3, "band_gap_eV": 1.38, "magnetic_order": "none"}, "notes_on_the_results": {"notes": ["The gap with spin–orbit coupling is HSE06's, less the 0.03 eV that the coupling takes from the gap in r²SCAN on this structure."]}, "run_times": {"this_property": ["HSE06 single point with band energies (8 atoms, 75 k-points, bands at 5 k-points): 76 s on 16 vCPUs (Intel Xeon).", "r²SCAN+SOC single point with band energies (8 atoms, 60 k-points, with a search for the band edges): 3.0 min on 16 vCPUs (Intel Xeon).", "Together these used 68 vCPU-minutes.", "Of these, the runs added for a study of the band edges with spin–orbit coupling used 48 vCPU-minutes."]}}